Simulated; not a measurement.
{"formula": "AgTaO3", "space_group": "R3c", "property": "electronic permittivity and Born charges", "method": {"name": "HSE06 perturbation theory, with the ions held, on the structure from r²SCAN", "program": "dft", "known_error": "In our tests of HSE06 on 19 crystals without moments, the electronic permittivity was typically 2% from the measured one, and at worst 35% too low."}, "notes": ["The indices and the reflectance, at normal incidence, hold well below the gap and above the vibrations, and the polarisability is by Clausius and Mossotti's relation. A single permittivity is a mean over directions, and the single index and the reflectance follow from the mean electronic permittivity. The principal indices are listed lowest first, and the birefringence is their spread.", "Tensors have x along a and y in the plane of a and b, and a Born tensor is that of the atom at its site's listed position, with a row for each direction of the field.", "The structure's stability wasn't tested in HSE06.", "The values leave out spin–orbit coupling.", "The remaining notes are on the crystal's structure and ground state.", "The crystal's structure is within 0.1 Å of space group R-3c.", "r²SCAN puts Cu's and Ag's filled d levels too high, so such a compound's gap is typically 0.8 to 1.5 eV too narrow, and can close."], "structure": {"cell": {"a": 5.522, "c": 13.766}, "sites": [["Ag", "6a", 0, 0, 0], ["Ta", "6a", 0, 0, 0.2511], ["O", "18b", -0.0006, 0.4417, 0.4982]], "relaxed_in": "r²SCAN", "starting_structure": "a measured one from the Crystallography Open Database"}, "values": {"electronic_permittivity": 5.32, "refractive_index": 2.31, "principal_refractive_indices": [2.302, 2.309, 2.309], "birefringence": 0.007, "reflectance_below_the_gap": 0.156, "electronic_polarisability_Å3_per_formula_unit": 8.54, "electronic_permittivity_tensor": [[5.33, 0, 0], [0, 5.33, 0], [0, 0, 5.3]], "born_charges_e": [{"site": "Ag", "mean": 1.41, "tensor": [[1.44, -0.01, 0], [0.01, 1.44, 0], [0, 0, 1.37]]}, {"site": "Ta", "mean": 8.34, "tensor": [[8.31, -0.63, 0], [0.63, 8.31, 0], [0, 0, 8.39]]}, {"site": "O", "mean": -3.25, "tensor": [[-3.89, -1.19, 1.77], [-1.2, -2.61, 1.05], [1.8, 1.05, -3.25]]}]}, "ground_state": {"method": "r²SCAN", "program": "dft", "energy_above_hull_meV_per_atom": 0, "magnetic_order": "none"}, "run_times": {"this_property": ["HSE06 single point (10 atoms, 50 k-points): 10 s on 16 vCPUs (AMD EPYC).", "HSE06 DFPT permittivity and Born charges with their ground state (10 atoms, 50 k-points, further k-points of its own for the field's response): 54 s on 16 vCPUs (Intel Xeon).", "Together these used 17 vCPU-minutes."]}}